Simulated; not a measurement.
{"formula": "SnV2(PO4)3", "space_group": "C2", "property": "band gap", "method": {"name": "HSE06, without phonons or spin–orbit coupling, but for the values that name the coupling", "program": "dft", "known_error": "In our tests on seven magnetic oxides of Ti or V, HSE06's gap was 0.9 to 2.2 eV wider than the measured one."}, "notes": ["The least direct gap is taken within one spin.", "HSE06's band edges were sought on its k-mesh, at points where the ground state's bands lie at or near their edges, and where its own levels pointed to a narrower gap. So a place that symmetry doesn't fix is usually taken from those bands, and is only rough.", "HSE06 can hold up moments and open a false gap in a compound that is really a metal, as many with one d electron or a mixed valence are.", "That is with the moments along c, and is only an estimate, since a magnet's band edges may be other states in the two methods.", "Coordinates of k are in the reciprocal axes of the conventional cell.", "The remaining notes are on the crystal's structure and ground state.", "r²SCAN+U can choose the wrong magnetic order, or give one to a crystal that really has none.", "With a U, an order of the d orbitals can distort a crystal far more than it really does."], "values": {"band_gap_eV": 1.97, "gap_type": "indirect, but nearly direct", "valence_top_at": "Γ", "conduction_bottom_at": "near k = (0.12, 0, 0.19)", "least_direct_gap_eV": 1.99, "band_gap_with_spin_orbit_eV": 1.97, "sizes_of_the_largest_moments_within_atomic_spheres_μB": {"V": 1.5}}, "structure": {"cell": {"a": 14.648, "b": 8.392, "c": 9.064, "beta": 122.17}, "sites": [["Sn", "4c", 0.2331, 0, 0.196], ["V", "4c", 0.0956, 0.9971, 0.7904], ["V", "4c", 0.1027, 0.4957, 0.3121], ["P", "2a", 0, 0.7773, 0], ["P", "2b", 0, 0.7096, 0.5], ["P", "4c", 0.14, 0.3589, 0.9962], ["P", "4c", 0.1432, 0.1398, 0.4974], ["O", "4c", 0.0478, 0.4286, 0.8282], ["O", "4c", 0.0579, 0.0498, 0.3364], ["O", "4c", 0.0654, 0.6796, 0.1653], ["O", "4c", 0.0728, 0.6073, 0.4655], ["O", "4c", 0.0766, 0.8078, 0.6631], ["O", "4c", 0.0806, 0.8842, 0.9839], ["O", "4c", 0.129, 0.1373, 0.6517], ["O", "4c", 0.1382, 0.3194, 0.447], ["O", "4c", 0.1383, 0.3851, 0.1593], ["O", "4c", 0.1441, 0.1745, 0.9767], ["O", "4c", 0.2446, 0.4318, 0.0195], ["O", "4c", 0.2467, 0.5791, 0.4559]], "relaxed_in": "r²SCAN+U (U = 1 eV on V)", "starting_structure": "a calculated one from the Materials Project"}, "ground_state": {"method": "r²SCAN+U", "program": "dft", "energy_above_hull_meV_per_atom": 54, "band_gap_eV": 0.67, "band_gap_with_spin_orbit_eV": 0.67, "magnetic_order": "ferromagnetic"}, "notes_on_the_results": {"notes": ["At their nearest, the two edges' k-points lie 0.19 Å⁻¹ apart.", "Both edges belong to the majority spin.", "Spin–orbit coupling doesn't change the gap in r²SCAN+U on this structure, and so is taken not to change HSE06's.", "The remaining notes are on the crystal's structure and ground state.", "The crystal's relaxation began in space group R-3c with 36 atoms in the primitive cell, and didn't keep that symmetry."]}, "run_times": {"this_property": ["HSE06 single point with band energies (36 atoms, 16 k-points, bands at 6 k-points, spin-polarised): 3.5 min on 16 vCPUs (AMD EPYC)."]}}